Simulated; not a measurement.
{"material": "amorphous Sn₈₀Ga₂₀ oxide", "family": "amorphous oxide semiconductors", "design": {"base": "Sn", "second": "Ga", "second_percent": 20, "third": null, "third_percent": 0, "fourth": null, "fourth_percent": 0}, "nominal_atomic_percent": {"Ga": 6.9, "O": 65.52, "Sn": 27.59}, "method": "One cell of this glass, which learned potentials quenched from the melt and DFT then relaxed. One cell's values scatter about the glass's. Springs kept the hot anions from pairing. So fast a quench leaves more disorder than a real glass has, and the composition may really crystallise or unmix. VASP then calculated the cells in r²SCAN+rVV10 at one k-point, without spin. A cell counts as relaxed if no force is over 0.15 eV/Å. A learned potential proposes how the ions follow a strain or a field, and directions in which it slides are pinned. That can leave one cell's modulus a fifth too high. The moduli are Voigt's averages, an upper bound. Neighbours are counted within 1.32 times the cation's usual distance to its three nearest anions, and their means are over the cations. The mean bond length averages each kind of bond's median. The formation energy is from the elements' crystals and molecules, whose runs had their own cutoff and k-meshes, with no correction. The electrons' responses are plain r²SCAN's. ε∞ is from our DFT code, by perturbation theory on a 3×3×3 mesh, with the cells as VASP had relaxed them. The ions' part of κ is VASP's, with Born charges from a finite field at one k-point. The spectrum is VASP's, of independent electrons on a 3×3×3 mesh, with the empty bands raised by HSE06's shift. Tauc's line is fitted where α is 30,000 to 200,000 per cm, and no gap is given where it ends well below the cells' lowest transitions. The index is at 633 nm, from our DFT code's ε∞, with that spectrum's dispersion.", "check_against_measurements": {"summary": "Against measurements on dense films and bulk glasses of oxides and oxynitrides, this method's mean error, and its root-mean-square error in a change, were: density 1% low and 5% (45 cases); Young's modulus 18% low and 21% (29 cases); index 1% high and 3% (34 cases); dielectric constant κ 3% low and 37% (76 cases); Tauc gap 13% low and 23% (31 cases, and 1 with no value). Over amorphous materials of all sorts, they were 1% high and 2% for 50 bond lengths, and 1% high and 13% for 53 coordination numbers. No formation energy or thermal conductivity was compared. Those cases had ε∞ from VASP's finite field at one k-point, so the index and κ with our DFT code's ε∞ haven't been compared with measurements.", "properties": {"density": {"bar": "met", "least_change_taken_as_resolved": "12%"}, "Young's modulus": {"bar": "missed, with an error in a change of 21% (23% among films), against a bar of 11% and 64% for predicting no change", "least_change_taken_as_resolved": "26%"}, "refractive index": {"bar": "missed, with an error in a change of 4.1% among films, against a bar of 3.5% and 19% for predicting no change", "least_change_taken_as_resolved": "7%"}, "dielectric constant κ": {"bar": "missed, with an error in a change of 37% (45% among films), against a bar of 15% and 90% for predicting no change", "least_change_taken_as_resolved": "57%"}, "mean bond length": {"bar": "missed, with an error in a change of 2.7% among films, against a bar of 2% and 22% for predicting no change", "least_change_taken_as_resolved": "4%"}, "mean coordination number": {"bar": "missed, with an error in a change of 13% (15% among films), against a bar of 10% and 69% for predicting no change", "least_change_taken_as_resolved": "17%"}}}, "atoms_in_the_cell": {"Ga": 6, "O": 65, "Sn": 28}, "density_g_per_cm3": 6.191, "youngs_modulus_gpa": 129.375, "mean_coordination": 5.765, "mean_bond_length_angstrom": 2.05, "formation_energy_ev_per_atom": -1.752, "static_dielectric_constant": 13.981, "refractive_index": 2.094, "bulk_modulus_gpa": 115.582, "shear_modulus_gpa": 49.25, "electronic_dielectric_constant": 4.152, "hse06_gap_between_levels_at_gamma_ev": 2.103, "failures": [], "structure_from_the_learned_potential": {"cubic_cell_side_angstrom": 10.88, "positions_angstrom": {"Ga": [[9.62, 7.725, 4.884], [3.99, 6.109, 3.356], [1.265, 7.169, 10.082], [7.847, 10.486, 3.576], [2.666, 1.228, 8.92], [7.088, 5.418, 7.802]], "O": [[4.034, 1.225, 2.876], [9.695, 0.17, 7.996], [10.768, 6.204, 5.091], [7.267, 0.941, 7.517], [4.838, 6.462, 8.781], [2.849, 4.005, 0.336], [6.201, 9.42, 8.89], [7.142, 10.173, 0.473], [4.951, 3.752, 9.143], [8.758, 5.712, 7.025], [1.483, 2.565, 2.181], [4.423, 7.317, 4.856], [0.565, 6.636, 0.92], [0.205, 4.028, 10.878], [1.677, 10.709, 8.161], [10.295, 0.383, 10.778], [10.421, 4.904, 2.577], [4.128, 9.978, 0.048], [6.697, 9.461, 6.167], [10.474, 6.085, 9.586], [4.397, 1.107, 8.29], [0.717, 8.271, 8.292], [3.899, 8.745, 7.789], [2.168, 1.218, 10.645], [3.569, 4.785, 6.494], [9.282, 10.294, 2.321], [2.72, 7.347, 2.464], [8.596, 3.547, 4.357], [6.627, 9.208, 3.426], [8.981, 2.843, 6.764], [1.524, 9.793, 5.032], [2.463, 2.907, 8.129], [5.806, 6.555, 2.995], [7.818, 1.783, 10.344], [5.932, 7.702, 0.252], [6.248, 6.694, 6.569], [7.943, 4.524, 0.9], [4.269, 9.588, 2.571], [7.031, 0.935, 2.405], [4.372, 4.306, 3.017], [9.387, 8.807, 9.574], [0.344, 4.876, 7.254], [1.258, 9.006, 10.723], [3.219, 7.368, 10.689], [7.705, 3.928, 8.994], [5.304, 1.758, 5.908], [2.311, 7.131, 6.458], [9.305, 9.654, 4.742], [10.742, 2.371, 9.091], [10.875, 1.139, 4.178], [3.824, 10.317, 5.865], [7.701, 6.845, 9.035], [9.376, 8.391, 6.707], [2.137, 5.68, 9.158], [6.295, 4.007, 6.691], [0.513, 3.673, 5.037], [2.262, 5.463, 3.951], [5.485, 4.983, 0.437], [10.795, 8.123, 3.399], [9.739, 2.241, 1.621], [8.168, 6.816, 4.361], [1.754, 10.294, 2.469], [5.182, 2.098, 0.693], [7.964, 0.775, 5.014], [8.493, 7.126, 0.887]], "Sn": [[6.446, 7.702, 4.689], [0.879, 6.462, 2.896], [4.66, 8.407, 9.665], [6.79, 6.18, 1.389], [8.547, 0.69, 0.992], [9.785, 5.457, 0.644], [9.675, 4.522, 5.774], [4.285, 6.751, 6.816], [0.109, 10.036, 9.336], [2.758, 8.964, 1.248], [2.118, 9.161, 6.86], [3.877, 5.255, 10.118], [3.203, 10.595, 3.976], [9.551, 7.176, 8.226], [0.525, 2.074, 0.409], [10.62, 2.908, 3.341], [8.793, 2.053, 8.569], [7.251, 2.495, 5.67], [3.538, 2.965, 1.886], [6.511, 3.372, 10.55], [5.384, 0.124, 1.485], [1.674, 5.268, 5.816], [8.528, 10.312, 6.532], [0.912, 4.103, 8.964], [5.454, 10.688, 7.172], [0.027, 10.172, 3.535], [7.577, 8.504, 10.299], [4.495, 3.08, 7.294]]}}, "structure_relaxed_by_dft": {"cubic_cell_side_angstrom": 10.865, "positions_angstrom": {"Ga": [[9.612, 7.723, 4.879], [3.981, 6.1, 3.351], [1.263, 7.161, 10.052], [7.844, 10.478, 3.576], [2.665, 1.215, 8.909], [7.056, 5.421, 7.805]], "O": [[4.03, 1.22, 2.889], [9.684, 0.173, 7.988], [10.756, 6.2, 5.087], [7.247, 0.933, 7.523], [4.844, 6.435, 8.76], [2.84, 3.998, 0.344], [6.2, 9.406, 8.87], [7.138, 10.167, 0.469], [4.932, 3.731, 9.137], [8.733, 5.707, 7.019], [1.484, 2.557, 2.188], [4.397, 7.33, 4.844], [0.568, 6.627, 0.911], [0.211, 4.02, 0.0], [1.67, 10.684, 8.143], [10.285, 0.389, 10.769], [10.411, 4.903, 2.577], [4.128, 9.973, 0.029], [6.699, 9.443, 6.158], [10.446, 6.054, 9.569], [4.4, 1.101, 8.281], [0.725, 8.236, 8.295], [3.877, 8.715, 7.786], [2.167, 1.206, 10.641], [3.562, 4.772, 6.476], [9.284, 10.285, 2.312], [2.719, 7.341, 2.456], [8.566, 3.557, 4.335], [6.63, 9.189, 3.412], [8.948, 2.849, 6.744], [1.521, 9.767, 5.032], [2.455, 2.9, 8.112], [5.804, 6.539, 3.001], [7.806, 1.782, 10.33], [5.927, 7.698, 0.262], [6.233, 6.692, 6.554], [7.932, 4.513, 0.908], [4.281, 9.561, 2.559], [7.023, 0.948, 2.403], [4.386, 4.298, 2.997], [9.38, 8.794, 9.559], [0.332, 4.879, 7.249], [1.251, 9.003, 10.716], [3.222, 7.351, 10.67], [7.688, 3.932, 8.991], [5.283, 1.766, 5.881], [2.295, 7.112, 6.438], [9.301, 9.654, 4.741], [10.711, 2.372, 9.067], [10.852, 1.137, 4.166], [3.834, 10.294, 5.859], [7.683, 6.845, 9.03], [9.386, 8.391, 6.709], [2.139, 5.666, 9.132], [6.271, 4.005, 6.688], [0.504, 3.655, 5.045], [2.255, 5.437, 3.938], [5.483, 4.99, 0.426], [10.788, 8.115, 3.389], [9.717, 2.254, 1.622], [8.157, 6.801, 4.364], [1.765, 10.279, 2.46], [5.174, 2.091, 0.695], [7.951, 0.79, 5.018], [8.489, 7.119, 0.894]], "Sn": [[6.431, 7.692, 4.68], [0.884, 6.457, 2.885], [4.666, 8.384, 9.645], [6.783, 6.174, 1.392], [8.542, 0.698, 0.995], [9.772, 5.445, 0.645], [9.65, 4.527, 5.761], [4.271, 6.737, 6.8], [0.109, 10.026, 9.331], [2.765, 8.953, 1.231], [2.101, 9.127, 6.858], [3.867, 5.246, 10.108], [3.216, 10.559, 3.972], [9.535, 7.157, 8.214], [0.527, 2.074, 0.419], [10.604, 2.907, 3.34], [8.769, 2.058, 8.549], [7.224, 2.519, 5.632], [3.534, 2.951, 1.889], [6.497, 3.369, 10.54], [5.387, 0.119, 1.471], [1.664, 5.251, 5.806], [8.517, 10.305, 6.527], [0.906, 4.093, 8.946], [5.456, 10.669, 7.165], [0.039, 10.157, 3.528], [7.577, 8.495, 10.294], [4.481, 3.072, 7.285]]}}, "run_times": ["melt and quench on the learned potential PET-MAD-S 1.6, 5 runs (96 to 104 atoms): 9,675 to 10,191 s each on 4 vCPUs (AMD EPYC).", "melt and quench on the learned potential PET-MAD-S 1.6 (104 atoms): 4,251 s on 16 vCPUs (AMD EPYC).", "r²SCAN response to a field in our DFT code, 4 runs (96 to 104 atoms): 28 to 35 s each on one H100."]}